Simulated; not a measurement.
{"formula": "Pt12Ga3Sn", "space_group": "P4/mmm", "property": "plasma frequency and Fermi velocity", "method": {"name": "r²SCAN", "program": "The DFT code and BoltzTraP2 26.3.1", "known_error": "In our tests on 28 metals, its plasma frequencies missed the measured ones by 13% in the median and were mostly too high, most of all in the magnets Fe and FeSn, at 1.7 and 2.6 times the measured."}, "notes": ["BoltzTraP2 interpolated the bands from 225 irreducible k-points. The sums over the Fermi surface are at 300 K, without spin–orbit coupling. The plasma frequency is Drude's, unscreened. All electrons are taken to have one mean free path λ, which isn't calculated. Correlations that make electrons heavier are left out."], "structure": {"cell": {"a": 3.937, "c": 15.754}, "sites": [["Pt", "1a", 0, 0, 0], ["Pt", "1b", 0, 0, 0.5], ["Pt", "2g", 0, 0, 0.2461], ["Pt", "4i", 0, 0.5, 0.123], ["Pt", "4i", 0, 0.5, 0.3684], ["Ga", "1c", 0.5, 0.5, 0], ["Ga", "2h", 0.5, 0.5, 0.2443], ["Sn", "1d", 0.5, 0.5, 0.5]], "relaxed_in": "r²SCAN", "starting_structure": "a calculated one from the Alexandria database"}, "values": {"plasma_frequency_eV": 2.83, "rms_fermi_velocity_1e5_m_per_s": 2.93, "resistivity_times_mean_free_path_1e-16_ohm_m2": 19.2, "lowest_plasma_frequency_eV": 2.5, "highest_plasma_frequency_eV": 2.98, "resistivity_times_mean_free_path_along_best_axis_1e-16_ohm_m2": 17.2, "resistivity_times_mean_free_path_along_worst_axis_1e-16_ohm_m2": 24.8}, "ground_state": {"method": "r²SCAN", "program": "dft", "energy_above_hull_meV_per_atom": 12, "magnetic_order": "none"}, "notes_on_the_results": {"notes": ["The plasma frequency is 2.98 eV in the ab plane and 2.50 along c, with a root mean square of 2.83. On their own k-mesh, these sums have 0.55 states per eV and atom at the Fermi level.", "The resistivity times λ is 17.2 × 10⁻¹⁶ Ω m² in the ab plane and 24.8 along c, with a harmonic mean of 19.2."]}, "run_times": {"this_property": ["r²SCAN single point with band energies, 5 runs (16 atoms, 196 k-points): from 9 s (bands at 98 k-points) to 50 s (bands at 320 k-points) on 16 vCPUs, summing to 2.2 min.", "BoltzTraP2, band interpolation and Boltzmann transport, 3 runs (16 atoms): from 3 s (12 bands, 44 irreducible k-points) to 4 s (13 bands, 225 irreducible k-points) on 4 vCPUs (AMD EPYC), summing to 10 s.", "Together these used 36 vCPU-minutes."]}}